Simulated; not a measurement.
{"formula": "PtTe2F", "space_group": "C2/m", "property": "relaxed structure and formation energy", "method": {"name": "r²SCAN+rVV10", "program": "our DFT code", "known_error": "On layered crystals in our tests, it missed measured formation enthalpies by 0.08 eV per atom and volumes by 1.9% on average. Its competing phases and elements may have used any of our builds. Put on one zero, their energies agreed within 0.13 meV per atom in nine of ten, but about one magnetic run in fifty ended in another state."}, "notes": ["A learned potential took the relaxation's first steps, and DFT finished it. No distortion of lower symmetry was looked for, except any that an order of spins or orbitals brings, so the crystal may be unstable against one.", "The values with spin–orbit coupling rest on a further run, with no atom moved. All the others leave it out. In our tests on six compounds, our DFT code and VASP differed by 0.01 eV per atom on average in the coupling's effect on the formation energy.", "The hull is built from a list of measured and predicted phases of these elements, in the same method. Most of those were relaxed by a learned potential and then loosely by DFT, which in a few left the potential's cell as it was.", "In our tests the cohesive energies of 22 transition metals missed by 0.4 eV per atom on average, and a compound carries its elements' errors in proportion.", "A label such as Pt1 counts that element's sites, in the structure's order.", "The formation energy is relative to fcc Pt, trigonal Te and F₂ molecules.", "Our list of phases has no other structure of this formula, so none was compared.", "Its two gaps alone don't show whether spin–orbit coupling has inverted the bands.", "Without spin–orbit coupling, a narrow gap in r²SCAN+rVV10 of a compound of Sb, Te, Hg or Tl can be too wide as well as too narrow.", "With spin–orbit coupling a gap in r²SCAN+rVV10 is usually too narrow, unless the bands are inverted, so it needn't be nearer the real one than the gap without."], "caution": "Some of these results are doubtful; see the notes after them.", "structure": {"cell": {"a": 13.099, "b": 3.953, "c": 7.164, "beta": 103.14}, "sites": [["Pt", "2a", 0, 0, 0], ["Pt", "2d", 0, 0.5, 0.5], ["Te", "4i", 0.1018, 0, 0.3736], ["Te", "4i", 0.3902, 0, 0.1065], ["F", "4i", 0.2744, 0, 0.8606]], "relaxed_in": "r²SCAN+rVV10", "before_relaxation": {"source": "a calculated one from the Alexandria database", "space_group": "C2/m", "cell": {"a": 13.781, "b": 3.994, "c": 7.33, "beta": 105.43}, "sites": [["Pt", "2a", 0, 0, 0], ["Pt", "2d", 0, 0.5, 0.5], ["Te", "4i", 0.0945, 0, 0.3767], ["Te", "4i", 0.3931, 0, 0.0971], ["F", "4i", 0.2759, 0, 0.8538]]}}, "values": {"formation_energy_eV_per_atom": -0.906, "energy_above_hull_meV_per_atom": 94, "cohesive_energy_eV_per_atom": 3.91, "band_gap_eV": 0.34, "gap_is_direct": false, "least_direct_gap_eV": 0.35, "density_g_per_cm3": 8.63, "volume_Å3_per_atom": 22.58, "magnetic_order": "none", "formation_energy_with_spin_orbit_eV_per_atom": -0.887, "band_gap_with_spin_orbit_eV": 0.15, "least_direct_gap_with_spin_orbit_eV": 0.27, "dimensions_of_bonding": 2, "is_polar": false, "nearest_neighbours_Å": {"Te–F": 2.05, "Pt–Te": 2.66}, "neighbours": {"Pt1": "6 Te (4 at 2.66 and 2 at 2.71 Å) [PtTe₆ octahedron, angles 84 to 96°]", "Pt2": "6 Te (4 at 2.66 and 2 at 2.86 Å) [PtTe₆ octahedron, angles 81 to 99°]", "Te1": "3 Pt (2 at 2.66 and 1 at 2.71 Å)", "Te2": "1 F at 2.05 Å and 3 Pt (2 at 2.66 and 1 at 2.86 Å)", "F": "1 Te at 2.05 Å"}, "shortest_distances_of_other_pairs_Å": {"Pt–Pt": 3.95}, "lowest_mixture_of_other_formulas": [{"formula": "PtTe2", "space_group": "P-3m1", "share_of_atoms": 0.375, "formation_energy_eV_per_atom": -0.427, "structure_is_from": "the Materials Project"}, {"formula": "TeF4", "space_group": "P2_12_12_1", "share_of_atoms": 0.312, "formation_energy_eV_per_atom": -2.272, "structure_is_from": "the Materials Project"}, {"formula": "Pt2Te3", "space_group": "R-3m", "share_of_atoms": 0.312, "formation_energy_eV_per_atom": -0.415, "structure_is_from": "the Materials Project"}], "energy_above_that_mixture_meV_per_atom": 94}, "notes_on_the_results": {"notes": ["With a gap as narrow as this crystal's, r²SCAN+rVV10 can put the wrong valley lowest, as it does in Ge.", "The strongest bonds, judged by their lengths, form layers, and the shortest contact between those is Te–F at 2.97 Å.", "No moments survive from a start with parallel spins.", "The band gap is indirect, from the zone-boundary point k = (1, 0, −0.5) to a point near k = (0.37, 0, −0.48). The least direct gap lies at the zone-boundary point k = (1, 0, −0.5). Here k is in the reciprocal axes of the conventional cell."]}, "run_times": {"relaxation_and_ground_state": ["The learned potential PET-MAD, first guess at the structure, which DFT may not use (8 atoms): 11 s on 4 vCPUs (Intel Xeon).", "Our DFT code, r²SCAN+rVV10 single point, 4 runs (8 atoms): from 7 s (80 k-points, light settings) to 13 s (60 k-points, spin-polarised) on 4 vCPUs (AMD EPYC), summing to 39 s.", "Our DFT code, r²SCAN+rVV10 single point (8 atoms, 288 k-points): 8 s on 16 vCPUs (AMD EPYC).", "Our DFT code, r²SCAN+rVV10 relaxation, 2 runs (8 atoms): 16 s (108 k-points, 11 steps) and 18 s (225 k-points, 8 steps) on 16 vCPUs (AMD EPYC).", "Our DFT code, r²SCAN+rVV10 single point with band energies (8 atoms, 128 k-points, bands at 181 k-points): 10 s on 16 vCPUs (AMD EPYC).", "Our DFT code, r²SCAN+rVV10 single point with band energies, 2 runs (8 atoms, 128 k-points): 12 s (bands at 10 k-points) and 19 s (bands at 32 k-points) on 4 vCPUs (AMD EPYC).", "Our DFT code, r²SCAN+rVV10+SOC single point with band energies, 2 runs (8 atoms, 80 k-points): 11 s (bands at 12 k-points) and 19 s (with a search for the band edges over many further k-points) on 16 vCPUs (AMD EPYC).", "Together these used 27 vCPU-minutes."]}}